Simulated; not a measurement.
{"formula": "C22H10Cl6", "space_group": "P-1", "property": "orbital make-up of the electronic states", "method": {"name": "r²SCAN+rVV10, with Löwdin's projections of the states", "program": "our DFT code", "known_error": "In our tests on 61 crystals, our DFT code and VASP agreed within 0.05 eV on a centre and 1 point on a share nine times in ten, but another choice of orbitals often changes a share by 10 to 60% of itself, and typically moves a centre by 0.1 eV, or by 0.3 for an early metal's d and 0.7 for a metal's p."}, "notes": ["Our DFT code projects the states on free atoms' orbitals, made orthogonal by Löwdin's method, and our own script averages over energy, so counts and shares are approximate.", "A shell's centre is the mean energy of the middle 80% of its filled states, over all its element's atoms, and its marks are the means around their 10% and 90% points. Its count includes its share of the bonds, so a formally empty shell has one too.", "Energies are from the valence-band top, and states are counted down to −12 eV, or −17 for C 2p and Cl 3p. A shell may have gaps between its marks, so its centre is a mean and needn't be a level. Weight in a distant band can pull a mark far out, and the centre too.", "The shares of the highest filled and the lowest empty state are means over any states that are degenerate with them. Those within 0.3 eV can differ, since a flatter band nearby can outweigh that state.", "The rest of the states lies in shells that aren't named, such as most elements' outer s, or in no orbital, as between the atoms.", "The remaining notes are on the crystal's structure and ground state.", "In a crystal of molecules, the gap in r²SCAN+rVV10 was typically 35 to 45% narrower than by G₀W₀ in our tests."], "structure": {"cell": {"a": 7.179, "b": 8.436, "c": 15.565, "alpha": 85.88, "beta": 77.38, "gamma": 90.2}, "sites": [["C", "2i", -0.0137, 0.2452, 0.0993], ["C", "2i", 0.018, 0.0311, 0.4091], ["C", "2i", 0.03, 0.1223, 0.5519], ["C", "2i", 0.0404, 0.4411, 0.9717], ["C", "2i", 0.0453, 0.1539, 0.4612], ["C", "2i", 0.0553, 0.2824, 0.0068], ["C", "2i", 0.0924, 0.6421, 0.8464], ["C", "2i", 0.1077, 0.4815, 0.8796], ["C", "2i", 0.1366, 0.1682, 0.9496], ["C", "2i", 0.185, 0.3627, 0.8249], ["C", "2i", 0.1976, 0.2079, 0.8597], ["C", "2i", 0.3898, 0.6646, 0.4618], ["C", "2i", 0.4011, 0.6981, 0.3721], ["C", "2i", 0.4198, 0.7535, 0.6065], ["C", "2i", 0.4219, 0.6182, 0.0551], ["C", "2i", 0.4298, 0.783, 0.5141], ["C", "2i", 0.4314, 0.4619, 0.0903], ["C", "2i", 0.4577, 0.8707, 0.6562], ["C", "2i", 0.4507, 0.8496, 0.3327], ["C", "2i", 0.4809, 0.9388, 0.4741], ["C", "2i", 0.4923, 0.6565, 0.9649], ["C", "2i", 0.4919, 0.9719, 0.3822], ["H", "2i", -0.0022, 0.1234, 0.1251], ["H", "2i", 0.1427, 0.6721, 0.7762], ["H", "2i", 0.1521, 0.048, 0.9765], ["H", "2i", 0.2363, 0.3927, 0.7547], ["H", "2i", 0.2559, 0.117, 0.8161], ["H", "2i", 0.347, 0.5466, 0.4923], ["H", "2i", 0.3683, 0.6061, 0.3323], ["H", "2i", 0.3825, 0.6338, 0.6362], ["H", "2i", 0.4506, 0.8466, 0.7263], ["H", "2i", 0.4546, 0.875, 0.2631], ["Cl", "2i", 0.0487, 0.0678, 0.2974], ["Cl", "2i", 0.0731, 0.2697, 0.6154], ["Cl", "2i", 0.09, 0.3441, 0.4149], ["Cl", "2i", 0.32, 0.7609, 0.1222], ["Cl", "2i", 0.3507, 0.4146, 0.2008], ["Cl", "2i", 0.4908, 0.8493, 0.9227]], "relaxed_in": "r²SCAN+rVV10", "starting_structure": "a measured one from the Crystallography Open Database"}, "values": {"filled_shells": {"C 2p": {"electrons_per_atom": 3.0, "centre_eV": null, "lower_mark_eV": null, "upper_mark_eV": -1.5}, "H 1s": {"electrons_per_atom": 0.7, "centre_eV": -6.15, "lower_mark_eV": -10.1, "upper_mark_eV": -3.4}, "Cl 3p": {"electrons_per_atom": 5.0, "centre_eV": -4.18, "lower_mark_eV": -7.6, "upper_mark_eV": -2.1}}, "shares_within_0.3_eV_of_the_valence_band_top_percent": {"C 2p": 98, "Cl 3p": 2, "the rest": 1}, "shares_within_0.3_eV_of_the_conduction_band_bottom_percent": {"C 2p": 82, "Cl 3p": 9, "the rest": 9}, "shares_of_the_highest_filled_state_percent": {"C 2p": 97, "Cl 3p": 2, "the rest": 1}, "shares_of_the_lowest_empty_state_percent": {"C 2p": 88, "Cl 3p": 5, "the rest": 7}}, "ground_state": {"method": "r²SCAN+rVV10", "program": "our DFT code", "energy_above_hull_meV_per_atom": 197, "magnetic_order": "none"}, "notes_on_the_results": {"notes": ["Part of C 2p lies far down, among the s bands, which pull its lower mark down to −12.3 eV, and can pull its centre too, which comes out at −5.91 eV, so neither is given as a value.", "The remaining notes are on the crystal's structure and ground state.", "Its volume ends 5% smaller than in the measured structure from which it began. The calculation leaves out thermal and zero-point expansion."]}, "run_times": {"this_property": ["Our DFT code, r²SCAN+rVV10 single point with density of states (76 atoms, 36 k-points, 224-point k-mesh for the density of states): 5.9 min on 16 vCPUs (Intel Xeon)."]}}